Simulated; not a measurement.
{"formula": "C2H10Cl2N2Pt", "space_group": "P4/mnc", "property": "electric field gradients and quadrupole couplings", "method": {"name": "r²SCAN+rVV10", "program": "dft", "known_error": "In our tests on 74 crystals, 83 quadrupole couplings of various elements lay typically 10% from the measured ones, and within 25% four times in five, though small ones can be far off."}, "notes": ["The gradients are for atoms at rest. Vzz is the tensor's principal value of largest size. A coupling is the size of eQVzz/h, for the isotope's tabulated quadrupole moment Q (Stone, IAEA, INDC(NDS)-0833, 2021). A site's number counts its element's sites in the structure's order.", "Spin–orbit coupling is left out, which can move the gradients at and beside Pt. In our tests it moved some heavy elements' by next to nothing, and Bi's in Bi₂Se₃ by over half.", "Our tests had no ²H, and no ¹⁴N in a molecule. Where water or a CH₃, NH₃ or NH₄ group turns, a measured coupling is an average, and can be far smaller."], "caution": "Some of these results are doubtful; see the notes after them.", "structure": {"cell": {"a": 10.242, "c": 6.331}, "sites": [["N", "8h", 0.1059, 0.1722, 0], ["H", "8h", 0.1197, 0.3777, 0], ["H", "16i", 0.016, 0.6865, 0.1411], ["H", "16i", 0.165, 0.1673, 0.1298], ["Pt", "2a", 0, 0, 0], ["Pt", "2b", 0, 0, 0.5], ["C", "8h", 0.0437, 0.3027, 0], ["Cl", "8h", 0.2991, 0.6054, 0]], "relaxed_in": "r²SCAN+rVV10", "starting_structure": "a measured one from the Crystallography Open Database"}, "values": {"sites": {"N": {"Vzz_1e21_V_per_m2": -3.48, "asymmetry": 0.68, "isotope": "14N", "quadrupole_coupling_size_MHz": 1.72, "highest_NQR_line_MHz": 1.58}, "H1": {"Vzz_1e21_V_per_m2": 2.65, "asymmetry": 0.06, "isotope": "2H", "quadrupole_coupling_size_MHz": 0.183, "highest_NQR_line_MHz": 0.14}, "H2": {"Vzz_1e21_V_per_m2": 2.73, "asymmetry": 0.06, "isotope": "2H", "quadrupole_coupling_size_MHz": 0.188, "highest_NQR_line_MHz": 0.144}, "H3": {"Vzz_1e21_V_per_m2": 3.23, "asymmetry": 0.09, "isotope": "2H", "quadrupole_coupling_size_MHz": 0.224, "highest_NQR_line_MHz": 0.172}, "Pt1": {"Vzz_1e21_V_per_m2": null}, "Pt2": {"Vzz_1e21_V_per_m2": null}, "C": {"Vzz_1e21_V_per_m2": 3.36, "asymmetry": 0.01}, "Cl": {"Vzz_1e21_V_per_m2": 18.9, "asymmetry": 0.26, "Vzz_axis": "at right angles to c (towards a neighbouring Pt)", "isotope": "35Cl", "quadrupole_coupling_size_MHz": 37.4, "highest_NQR_line_MHz": 18.9}}}, "ground_state": {"method": "r²SCAN+rVV10", "program": "dft", "energy_above_hull_meV_per_atom": 146, "magnetic_order": "none"}, "notes_on_the_results": {"notes": ["In 10²¹ V/m², Vzz comes out as −1.64 (asymmetry 0.00) at Pt1 and −30.3 (asymmetry 0.00) at Pt2. That isn't given as a value, since it's what is left of large parts that cancel, on which our codes have disagreed.", "By Löwdin's projections, Cl's p orbital along the axis of Vzz holds 1.63 electrons, and the two across it 1.94 each on average. These counts move charge from anions to cations, so they compare only between sites with like neighbours, and to about 0.03 electron. In our tests such counts followed large changes of a gradient, but not always those of about 10%.", "The remaining notes are on the crystal's structure and ground state.", "In our tests on crystals of molecules, so narrow a gap in r²SCAN+rVV10 was typically 25 to 40% narrower than HSE06's."]}, "run_times": {"this_property": ["r²SCAN+rVV10 single point with electric field gradients (68 atoms, 54 k-points): 22 s on 16 vCPUs (Intel Xeon).", "r²SCAN+rVV10 single point (68 atoms, 54 k-points): 16 s on 16 vCPUs (AMD EPYC).", "Together these used 10 vCPU-minutes."]}}